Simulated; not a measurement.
{"formula": "MgV2O6", "space_group": "Pbcn", "property": "phonon spectrum", "method": {"name": "harmonic phonons by finite displacements in r²SCAN", "program": "The DFT code for the forces and phonopy 4.13 for the interpolation, with our own scripts for the force constants and sums", "known_error": "In our tests of r²SCAN on insulators without moments, the highest optical frequency at Γ, without any longitudinal shift, was typically 1.3% from the measured one (91 crystals) and the entropy at 298 K 1.2% (62), with nine in ten within about 6 and 4%, but one soft polar mode was 30% too low."}, "notes": ["The force constants are from frozen waves at 12 distinct wavevectors, on a superlattice that is at least 11 Å across.", "The LO–TO splitting is from Born charges and ε∞ found by perturbation theory with r²SCAN.", "The sums over the modes are given whether or not the crystal survives to each temperature, and leave out anharmonicity and thermal expansion.", "An instability between the calculated wavevectors could be missed, as could a weak one to a uniform strain.", "The Debye temperature is that of a Debye spectrum with the same mean frequency, and can lie far from the usual one, which rests on the sound waves.", "The dispersion's lines are in the reciprocal axes of the conventional cell, and run from Γ up to the wave that doubles the primitive cell. A point with * is interpolated, which is least sure for the lowest branches, and can make a real mode imaginary. At ζ = 0 the longitudinal modes have their shift for that direction. Only the lowest and the highest modes are listed, and … stands for the rest.", "Wavevectors q are in the reciprocal axes of the conventional cell.", "The remaining notes are on the crystal's structure and ground state.", "A real form can lie above another if it is made at high pressure or temperature. DFT can also misrank two forms, as r²SCAN puts rutile above anatase, and hcp Co above bcc.", "In our tests on thirteen oxides of pentavalent V, the gap in r²SCAN was from 13% narrower than the measured one to 30% wider, and more often wider."], "caution": "The crystal's structure or ground state is in some doubt; see the notes after the results.", "structure": {"cell": {"a": 13.548, "b": 5.57, "c": 4.8}, "sites": [["Mg", "4c", 0, 0.1825, 0.25], ["V", "8d", 0.1624, 0.3154, 0.7452], ["O", "8d", 0.0837, 0.1219, 0.6022], ["O", "8d", 0.0986, 0.401, 0.0476], ["O", "8d", 0.2464, 0.3617, 0.4021]], "relaxed_in": "r²SCAN", "starting_structure": "a calculated one from the Materials Project"}, "values": {"has_imaginary_modes": false, "highest_frequency_cm-1": 959, "optical_frequencies_at_gamma_cm-1": [75, 82, 95, 139, 139, 149, 153, 163, 164, 195, 197, 200, 200, 203, 219, 221, 222, 225, 226, 234, 235, 243, 248, 257, 259, 263, 264, 266, 269, 285, 288, 290, 296, 296, 301, 307, 312, 314, 315, 316, 320, 324, 324, 333, 334, 338, 347, 350, 351, 353, 358, 363, 369, 377, 379, 393, 394, 398, 401, 410, 411, 418, 422, 425, 426, 433, 456, 460, 465, 466, 466, 471, 477, 487, 495, 499, 499, 504, 517, 519, 535, 604, 606, 615, 617, 645, 651, 668, 713, 719, 745, 753, 765, 786, 795, 797, 853, 854, 871, 876, 878, 887, 934, 954, 957], "frequencies_at_zone_boundary_cm-1": {"q = (1/2, 0, 0)": [39, 39, 60, 60, 95, 95, 113, 113, 153, 153, 162, 162, 198, 198, 211, 211, 212, 212, 213, 213, 229, 229, 235, 235, 254, 254, 263, 263, 266, 266, 266, 266, 290, 290, 295, 295, 304, 304, 312, 312, 316, 316, 321, 321, 323, 323, 330, 330, 337, 337, 351, 351, 359, 359, 365, 365, 390, 390, 397, 397, 398, 398, 408, 408, 425, 425, 429, 429, 448, 448, 461, 461, 467, 467, 481, 481, 494, 494, 500, 500, 514, 514, 527, 527, 605, 605, 616, 616, 648, 648, 698, 698, 736, 736, 758, 758, 796, 796, 854, 854, 874, 874, 876, 876, 936, 936, 956, 956], "q = (0, 1/2, 0)": [90, 90, 120, 120, 138, 138, 147, 147, 153, 153, 179, 179, 179, 179, 220, 220, 224, 224, 230, 230, 235, 235, 248, 248, 257, 257, 264, 264, 267, 267, 270, 270, 280, 280, 292, 292, 299, 299, 304, 304, 306, 306, 318, 318, 324, 324, 338, 338, 341, 341, 361, 361, 366, 366, 368, 368, 377, 377, 386, 386, 400, 400, 404, 404, 440, 440, 442, 442, 443, 443, 446, 446, 456, 456, 459, 459, 482, 482, 490, 490, 539, 539, 552, 552, 604, 604, 615, 615, 691, 691, 707, 707, 711, 711, 752, 752, 792, 792, 803, 803, 857, 857, 906, 906, 919, 919, 948, 948], "q = (1/2, 1/2, 0)": [95, 95, 113, 113, 144, 144, 146, 146, 154, 154, 177, 177, 178, 178, 213, 213, 225, 225, 233, 233, 236, 236, 247, 247, 254, 254, 267, 267, 268, 268, 270, 270, 274, 274, 291, 291, 303, 303, 310, 310, 311, 311, 316, 316, 329, 329, 333, 333, 343, 343, 353, 353, 361, 361, 368, 368, 377, 377, 397, 397, 397, 397, 402, 402, 439, 439, 441, 441, 442, 442, 447, 447, 457, 457, 460, 460, 481, 481, 490, 490, 541, 541, 549, 549, 605, 605, 615, 615, 691, 691, 706, 706, 713, 713, 749, 749, 794, 794, 802, 802, 857, 857, 906, 906, 919, 919, 948, 948], "q = (1/2, 0, 1/2)": [129, 129, 129, 129, 149, 149, 149, 149, 171, 171, 171, 171, 200, 200, 200, 200, 216, 216, 216, 216, 229, 229, 229, 229, 250, 250, 250, 250, 259, 259, 259, 259, 278, 278, 278, 278, 290, 290, 290, 290, 314, 314, 314, 314, 322, 322, 322, 322, 349, 349, 349, 349, 369, 369, 369, 369, 385, 385, 385, 385, 410, 410, 410, 410, 423, 423, 423, 423, 444, 444, 444, 444, 461, 461, 461, 461, 505, 505, 505, 505, 521, 521, 521, 521, 602, 602, 602, 602, 672, 672, 672, 672, 767, 767, 767, 767, 825, 825, 825, 825, 878, 878, 878, 878, 923, 923, 923, 923], "q = (0, 0, 1/2)": [130, 130, 137, 137, 137, 137, 149, 149, 180, 180, 181, 181, 186, 186, 196, 196, 210, 210, 225, 225, 228, 228, 233, 233, 246, 246, 250, 250, 259, 259, 262, 262, 273, 273, 284, 284, 284, 284, 299, 299, 308, 308, 309, 309, 329, 329, 330, 330, 338, 338, 353, 353, 366, 366, 370, 370, 379, 379, 397, 397, 399, 399, 418, 418, 420, 420, 422, 422, 442, 442, 453, 453, 458, 458, 460, 460, 504, 504, 506, 506, 519, 519, 523, 523, 596, 596, 610, 610, 662, 662, 679, 679, 759, 759, 783, 783, 807, 807, 835, 835, 871, 871, 893, 893, 910, 910, 930, 930], "q = (1/2, 1/2, 1/2)": [139, 139, 139, 139, 159, 159, 159, 159, 175, 175, 175, 175, 186, 186, 186, 186, 221, 221, 221, 221, 231, 231, 231, 231, 248, 248, 248, 248, 270, 270, 270, 270, 276, 276, 276, 276, 294, 294, 294, 294, 304, 304, 304, 304, 338, 338, 338, 338, 348, 348, 348, 348, 372, 372, 372, 372, 396, 396, 396, 396, 413, 413, 413, 413, 419, 419, 419, 419, 450, 450, 450, 450, 459, 459, 459, 459, 500, 500, 500, 500, 508, 508, 508, 508, 621, 621, 621, 621, 637, 637, 637, 637, 783, 783, 783, 783, 803, 803, 803, 803, 877, 877, 877, 877, 919, 919, 919, 919], "q = (0, 1/2, 1/2)": [145, 145, 145, 145, 153, 153, 153, 153, 175, 175, 175, 175, 186, 186, 186, 186, 223, 223, 223, 223, 229, 229, 229, 229, 253, 253, 253, 253, 269, 269, 269, 269, 274, 274, 274, 274, 290, 290, 290, 290, 306, 306, 306, 306, 343, 343, 343, 343, 348, 348, 348, 348, 369, 369, 369, 369, 395, 395, 395, 395, 409, 409, 409, 409, 424, 424, 424, 424, 451, 451, 451, 451, 457, 457, 457, 457, 501, 501, 501, 501, 508, 508, 508, 508, 621, 621, 621, 621, 637, 637, 637, 637, 784, 784, 784, 784, 802, 802, 802, 802, 878, 878, 878, 878, 919, 919, 919, 919]}, "dispersion_cm-1": {"(ζ, 0, 0)": {"ζ = 0": [0, 0, 0, 75, 82, 95, 139, 142, 149, 153, 163, 164, 195, 197, 200, 200, 203, "…", 878, 934, 938, 954, 957], "ζ = 1/4*": [19, 31, 49, 59, 84, 96, 129, 135, 146, 157, 159, 163, 196, 200, 202, "…", 878, 934, 937, 955, 957], "ζ = 1/2": [39, 39, 60, 60, 95, 95, 113, 113, 153, 153, 162, 162, 198, 198, 211, 211, 212, 212, 213, 213, 229, 229, 235, 235, 254, 254, 263, 263, 266, 266, "…", 854, 854, 874, 874, 876, 876, 936, 936, 956, 956]}, "(0, ζ, 0)": {"ζ = 0": [0, 0, 0, 75, 82, 95, 139, 139, 153, 160, 163, 164, 195, 197, 200, 200, 206, "…", 887, 926, 934, 954, 957], "ζ = 1/4*": [43, 63, 98, 105, 105, 107, 137, 151, 156, 160, 164, 170, 186, 188, 208, "…", 908, 919, 924, 951, 953], "ζ = 1/2": [90, 90, 120, 120, 138, 138, 147, 147, 153, 153, 179, 179, 179, 179, 220, 220, 224, 224, 230, 230, 235, 235, 248, 248, 257, 257, 264, 264, 267, 267, "…", 803, 803, 857, 857, 906, 906, 919, 919, 948, 948]}, "(0, 0, ζ)": {"ζ = 0": [0, 0, 0, 75, 82, 95, 139, 139, 149, 153, 163, 164, 195, 197, 200, 203, 205, "…", 878, 887, 954, 955, 957], "ζ = 1/4": [76, 84, 110, 112, 116, 119, 137, 160, 160, 170, 176, 177, 191, 191, 197, "…", 883, 895, 922, 941, 956], "ζ = 1/2": [130, 130, 137, 137, 137, 137, 149, 149, 180, 180, 181, 181, 186, 186, 196, 196, 210, 210, 225, 225, 228, 228, 233, 233, 246, 246, 250, 250, 259, 259, "…", 835, 835, 871, 871, 893, 893, 910, 910, 930, 930]}}, "density_of_states": {"bin_width_cm-1": 50, "percent_of_modes": [0, 1, 4, 8, 9, 13, 10, 10, 9, 8, 5, 1, 4, 3, 2, 4, 2, 4, 3, 0]}, "mean_frequency_cm-1": 420, "mean_frequency_by_element_cm-1": {"Mg": 291, "V": 357, "O": 463}, "debye_temperature_of_the_mean_frequency_K": 806, "widest_gap_cm-1": 0, "zero_point_energy_meV_per_atom": 78.1, "vibrational_free_energy_meV_per_atom": {"50 K": 78, "100 K": 77, "200 K": 71, "298 K": 59, "600 K": -13, "1000 K": -163}, "vibrational_entropy_J_per_K_mol_atoms": {"50 K": 0.4, "100 K": 2.6, "200 K": 9.1, "298 K": 15.3, "600 K": 29.7, "1000 K": 41.6}, "isochoric_heat_capacity_J_per_K_mol_atoms": {"50 K": 1.3, "100 K": 5.6, "200 K": 13.4, "298 K": 17.8, "600 K": 22.6, "1000 K": 24.0}, "isochoric_specific_heat_at_298_K_J_per_g_K": 0.719, "mean_on_site_force_constant_N_per_m": {"Mg": 137, "V": 546, "O": 247}, "rms_displacement_along_one_axis_at_298_K_Å": {"Mg": 0.081, "V": 0.064, "O": 0.077}, "rms_displacement_along_one_axis_at_0_K_Å": {"Mg": 0.053, "V": 0.037, "O": 0.054}, "rms_displacement_by_axis_at_298_K_Å": {"Mg": {"a": 0.08, "b": 0.087, "c": 0.074}, "V": {"a": 0.065, "b": 0.064, "c": 0.063}, "O": {"a": 0.077, "b": 0.08, "c": 0.075}}}, "measured": ["Measured on Mg(VO3)2 (C2/m): heat capacity 39.47 cal/(mol K) (298 K).", "Measured on MgV2O6 (C2/m): highest zone-centre phonon 925 cm⁻¹ (powder, Raman).", "Measured on MgV2O6 (monoclinic brannerite-type, C2/m): highest zone-centre phonon 922 cm⁻¹ (powder, 300 K, Raman).", "Measured on MgV2O6 (C2/m): standard entropy 160.67 J/(mol K), or 17.852 J/(K·mol of atoms) (298 K).", "Measured on MgV2O6 (C2/m): standard entropy 160.8 J/(mol K) (298 K).", "Measured on Mg(VO3)2 (C2/m): standard entropy 161 J/(mol K) (298 K)."], "ground_state": {"method": "r²SCAN", "program": "dft", "energy_above_hull_meV_per_atom": 21, "magnetic_order": "none"}, "notes_on_the_results": {"notes": ["The optical frequencies at Γ are without the shift of the longitudinal modes, which takes none above the highest.", "The zone's boundary is listed only where a wave doubles the cell. The softest mode there has 46% of its kinetic energy on V, 43% on O and 11% on Mg, and moves the atoms mostly along b.", "The spectrum has no gap wider than 6 cm⁻¹.", "The remaining notes are on the crystal's structure and ground state.", "The crystal lies 21 meV per atom above another structure of this formula, one built by analogy with a form of NiV₂O₆, in space group C2/c.", "Another structure of this formula, a measured one (COD 1522587) in space group C2/m, lies 8 meV per atom below the crystal."]}, "run_times": {"this_property": ["r²SCAN single point, 127 runs: from 19 s (36 atoms, 96 k-points) to 3.0 min (72 atoms, 48 k-points) on 16 vCPUs, summing to 2.6 h.", "r²SCAN single point, 56 runs (144 atoms, 24 k-points): 2.0 to 3.1 min each on 16 vCPUs (AMD EPYC), summing to 2.4 h.", "r²SCAN DFPT permittivity and Born charges with their ground state (36 atoms, 40 k-points, further k-points of its own for the field's response): 96 s on 16 vCPUs (Intel Xeon).", "phonopy, phonon spectrum and thermal properties from given force constants (36 atoms): 12 s on 4 vCPUs (AMD EPYC).", "phonopy, phonon density of states from given force constants (36 atoms): 5 s on 4 vCPUs (AMD EPYC).", "phonopy, phonon dispersion from given force constants (36 atoms): 3 s on 4 vCPUs (AMD EPYC).", "Together these used 80 vCPU-hours."]}}